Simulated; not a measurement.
{"material": "amorphous B₆₃Si₁₉Al₁₈ oxide", "family": "silicate glasses and oxynitrides", "design": {"base": "B", "second": "Si", "second_percent": 19, "third": "Al", "third_percent": 18, "fourth": null, "fourth_percent": 0, "nitrogen": 0}, "nominal_atomic_percent": {"Al": 6.94, "B": 24.28, "O": 61.46, "Si": 7.32}, "method": "One cell of this glass, which learned potentials quenched from the melt and DFT then relaxed. One cell's values scatter about the glass's. Springs kept the hot anions from pairing. So fast a quench leaves more disorder than a real glass has, and the composition may really crystallise or unmix. VASP then calculated the cells in r²SCAN+rVV10 at one k-point, without spin. A cell counts as relaxed if no force is over 0.15 eV/Å. A learned potential proposes how the ions follow a strain or a field, and directions in which it slides are pinned. That can leave one cell's modulus a fifth too high. The moduli are Voigt's averages, an upper bound. Neighbours are counted within 1.32 times the cation's usual distance to its three nearest anions, and their means are over the cations. The mean bond length averages each kind of bond's median. The formation energy is from the elements' crystals and molecules, whose runs had their own cutoff and k-meshes, with no correction. The electrons' responses are plain r²SCAN's. The spectrum is of independent electrons on a finer mesh, with the empty bands raised by HSE06's shift. Tauc's line is fitted where α is 30,000 to 200,000 per cm, and no gap is given where it ends well below the cells' lowest transitions. The index is at 633 nm, from ε∞ in a finite field, with that spectrum's dispersion.", "check_against_measurements": {"summary": "Against measurements on dense films and bulk glasses of oxides and oxynitrides, this method's mean error, and its root-mean-square error in a change, were: density 1% low and 5% (45 cases); Young's modulus 18% low and 21% (29 cases); index 1% high and 3% (34 cases); dielectric constant κ 3% low and 37% (76 cases); Tauc gap 13% low and 23% (31 cases, and 1 with no value). Over amorphous materials of all sorts, they were 1% high and 2% for 50 bond lengths, and 1% high and 13% for 53 coordination numbers. No formation energy or thermal conductivity was compared.", "properties": {"density": {"bar": "met", "least_change_taken_as_resolved": "12%"}, "Young's modulus": {"bar": "missed, with an error in a change of 21% (23% among films), against a bar of 11% and 64% for predicting no change", "least_change_taken_as_resolved": "26%"}, "refractive index": {"bar": "missed, with an error in a change of 4.1% among films, against a bar of 3.5% and 19% for predicting no change", "least_change_taken_as_resolved": "7%"}, "dielectric constant κ": {"bar": "missed, with an error in a change of 37% (45% among films), against a bar of 15% and 90% for predicting no change", "least_change_taken_as_resolved": "57%"}, "Tauc gap": {"bar": "missed, with an error in a change of 23%, against a bar of 9% and 39% for predicting no change", "least_change_taken_as_resolved": "26%"}, "mean bond length": {"bar": "missed, with an error in a change of 2.7% among films, against a bar of 2% and 22% for predicting no change", "least_change_taken_as_resolved": "4%"}, "mean coordination number": {"bar": "missed, with an error in a change of 13% (15% among films), against a bar of 10% and 69% for predicting no change", "least_change_taken_as_resolved": "17%"}}}, "atoms_in_the_cell": {"Al": 7, "B": 25, "O": 64, "Si": 8}, "density_g_per_cm3": 2.106, "youngs_modulus_gpa": 50.004, "mean_coordination": 3.375, "mean_bond_length_angstrom": 1.501, "formation_energy_ev_per_atom": -2.713, "static_dielectric_constant": 4.042, "refractive_index": 1.496, "tauc_gap_ev": 7.396, "bulk_modulus_gpa": 40.684, "shear_modulus_gpa": 19.304, "electronic_dielectric_constant": 2.214, "hse06_gap_between_levels_at_gamma_ev": 6.582, "failures": [], "structure_from_the_learned_potential": {"cubic_cell_side_angstrom": 11.047, "positions_angstrom": {"Al": [[9.785, 7.932, 8.135], [6.337, 9.121, 0.099], [0.641, 5.329, 1.225], [6.315, 8.496, 3.313], [10.092, 10.685, 1.924], [1.677, 0.958, 0.613], [8.324, 2.291, 8.948]], "B": [[11.04, 2.087, 9.705], [3.121, 4.909, 2.642], [3.531, 8.764, 2.343], [9.837, 0.06, 4.722], [4.504, 3.798, 6.043], [7.813, 7.152, 1.18], [4.479, 9.231, 7.833], [3.656, 5.907, 4.915], [7.569, 5.12, 10.92], [6.81, 3.945, 6.98], [2.63, 2.038, 5.75], [0.84, 2.333, 7.389], [1.598, 10.125, 2.603], [3.385, 8.342, 5.764], [1.926, 7.824, 0.711], [7.604, 6.346, 7.366], [4.273, 1.142, 4.195], [6.491, 8.069, 8.734], [7.471, 3.685, 3.014], [0.337, 4.548, 6.278], [7.951, 0.592, 0.374], [0.456, 7.108, 6.176], [9.974, 4.262, 10.307], [1.329, 8.502, 4.42], [8.731, 2.018, 4.198]], "O": [[6.75, 4.567, 3.719], [2.798, 7.753, 1.739], [3.438, 9.533, 8.646], [3.506, 6.98, 5.729], [7.234, 3.169, 1.817], [7.268, 10.941, 6.362], [6.852, 10.017, 3.879], [0.665, 7.397, 4.836], [8.703, 9.277, 7.924], [8.813, 0.854, 8.21], [2.423, 9.012, 5.076], [10.947, 4.151, 5.026], [8.961, 0.783, 1.208], [6.532, 6.978, 7.852], [7.165, 5.997, 0.83], [1.504, 1.666, 6.399], [10.194, 7.671, 9.782], [9.152, 7.196, 1.156], [6.999, 8.214, 1.62], [7.163, 10.622, 0.141], [3.023, 5.766, 3.734], [4.554, 4.967, 5.39], [3.356, 3.1, 6.244], [0.607, 1.695, 8.565], [4.293, 9.032, 6.502], [8.929, 5.772, 4.453], [7.649, 3.492, 7.891], [10.306, 9.462, 0.734], [0.281, 1.657, 10.901], [2.932, 10.038, 2.371], [2.986, 1.412, 4.599], [9.828, 10.651, 5.996], [0.651, 5.804, 6.598], [0.846, 0.07, 1.991], [9.88, 1.489, 4.572], [9.718, 10.406, 3.604], [2.64, 11.044, 10.636], [0.085, 8.032, 7.048], [6.694, 7.153, 4.383], [4.636, 8.491, 3.009], [5.145, 0.631, 5.099], [2.548, 2.172, 1.432], [6.992, 7.99, 9.976], [4.688, 1.439, 2.94], [7.476, 1.54, 4.283], [2.251, 5.012, 1.639], [5.672, 3.325, 6.615], [7.163, 5.256, 6.341], [0.433, 3.622, 7.27], [10.552, 4.947, 2.473], [0.096, 4.598, 10.796], [5.737, 9.151, 8.377], [2.129, 8.486, 10.616], [4.626, 9.283, 0.034], [8.786, 3.352, 3.618], [5.036, 2.379, 0.593], [0.66, 7.148, 0.852], [0.919, 9.163, 3.297], [8.827, 5.0, 10.435], [6.598, 4.22, 10.521], [4.108, 3.947, 2.614], [7.53, 1.856, 10.607], [8.882, 6.504, 7.521], [9.874, 3.016, 9.596]], "Si": [[3.276, 9.643, 10.268], [4.012, 2.489, 1.884], [10.294, 7.96, 0.268], [6.69, 0.176, 4.892], [7.323, 5.755, 4.693], [9.964, 4.67, 3.886], [6.508, 2.896, 0.38], [8.669, 10.672, 7.163]]}}, "structure_relaxed_by_dft": {"cubic_cell_side_angstrom": 11.042, "positions_angstrom": {"Al": [[9.794, 7.924, 8.124], [6.321, 9.12, 0.123], [0.648, 5.334, 1.22], [6.311, 8.487, 3.324], [10.093, 10.691, 1.923], [1.669, 0.968, 0.609], [8.314, 2.286, 8.948]], "B": [[11.021, 2.079, 9.696], [3.137, 4.918, 2.628], [3.533, 8.764, 2.358], [9.848, 0.071, 4.733], [4.502, 3.776, 6.038], [7.805, 7.152, 1.19], [4.5, 9.232, 7.829], [3.668, 5.918, 4.915], [7.558, 5.121, 10.928], [6.811, 3.937, 6.98], [2.618, 2.009, 5.725], [0.827, 2.308, 7.372], [1.6, 10.134, 2.607], [3.393, 8.363, 5.756], [1.923, 7.825, 0.72], [7.62, 6.34, 7.363], [4.262, 1.119, 4.173], [6.508, 8.066, 8.749], [7.452, 3.677, 3.013], [0.327, 4.536, 6.268], [7.936, 0.591, 0.375], [0.468, 7.099, 6.177], [9.963, 4.265, 10.303], [1.324, 8.509, 4.422], [8.732, 2.02, 4.19]], "O": [[6.733, 4.539, 3.746], [2.792, 7.762, 1.747], [3.453, 9.508, 8.649], [3.517, 7.001, 5.716], [7.203, 3.167, 1.815], [7.273, 10.941, 6.352], [6.853, 10.012, 3.874], [0.667, 7.399, 4.833], [8.695, 9.254, 7.911], [8.803, 0.846, 8.218], [2.414, 9.026, 5.082], [10.91, 4.145, 5.022], [8.945, 0.779, 1.214], [6.555, 6.962, 7.876], [7.163, 5.984, 0.865], [1.493, 1.64, 6.384], [10.195, 7.672, 9.774], [9.145, 7.206, 1.153], [6.992, 8.214, 1.633], [7.134, 10.626, 0.141], [3.057, 5.78, 3.718], [4.533, 4.964, 5.418], [3.364, 3.057, 6.212], [0.597, 1.678, 8.558], [4.306, 9.052, 6.495], [8.911, 5.768, 4.42], [7.646, 3.499, 7.904], [10.313, 9.467, 0.736], [0.269, 1.658, 10.898], [2.935, 10.04, 2.38], [2.97, 1.377, 4.57], [9.83, 10.648, 6.006], [0.66, 5.789, 6.584], [0.85, 0.08, 1.984], [9.88, 1.503, 4.588], [9.725, 10.425, 3.603], [2.643, 0.015, 10.626], [0.111, 8.024, 7.056], [6.68, 7.147, 4.391], [4.633, 8.486, 3.03], [5.141, 0.63, 5.085], [2.535, 2.178, 1.434], [6.996, 7.992, 10.002], [4.683, 1.423, 2.916], [7.475, 1.541, 4.272], [2.263, 5.029, 1.626], [5.682, 3.311, 6.602], [7.165, 5.252, 6.339], [0.424, 3.599, 7.252], [10.561, 4.941, 2.463], [0.094, 4.604, 10.791], [5.76, 9.149, 8.375], [2.115, 8.502, 10.626], [4.609, 9.273, 0.052], [8.783, 3.347, 3.592], [5.019, 2.373, 0.571], [0.657, 7.149, 0.856], [0.916, 9.172, 3.296], [8.814, 4.998, 10.438], [6.581, 4.23, 10.519], [4.118, 3.942, 2.6], [7.518, 1.861, 10.596], [8.901, 6.499, 7.498], [9.863, 3.014, 9.588]], "Si": [[3.271, 9.646, 10.266], [4.009, 2.483, 1.871], [10.289, 7.964, 0.267], [6.687, 0.178, 4.883], [7.311, 5.749, 4.692], [9.952, 4.664, 3.867], [6.493, 2.899, 0.371], [8.665, 10.66, 7.168]]}}, "run_times": ["melt and quench on the learned potential PET-MAD-S 1.6 (with VASP's single points, to correct its pressure), 6 runs (96 to 104 atoms): 7,959 to 12,277 s each on 4 vCPUs (AMD EPYC).", "r²SCAN+rVV10 relaxation in VASP, 6 runs (96 to 104 atoms): 219 to 1,748 s each on 16 vCPUs (AMD EPYC, Intel Xeon).", "r²SCAN response to a field in VASP, 4 runs (96 to 104 atoms): 715 to 1,468 s each on 16 vCPUs (AMD EPYC, Intel Xeon).", "r²SCAN response to a field in VASP (again, by damped steps, as the Born charges had missed their sum rule), 3 runs (96 to 104 atoms): 1,611 to 2,609 s each on 16 vCPUs (AMD EPYC).", "r²SCAN+rVV10 force constants in VASP, 4 runs (96 to 104 atoms): 628 to 853 s each on 16 vCPUs (AMD EPYC).", "r²SCAN+rVV10 elastic constants in VASP, with no result, 2 runs: 891 to 1,021 s each on 16 vCPUs (AMD EPYC).", "HSE06 levels in VASP, 4 runs (96 to 104 atoms): 135 to 267 s each on 16 vCPUs (AMD EPYC).", "r²SCAN optical spectrum in VASP, 4 runs (96 to 104 atoms): 331 to 729 s each on 16 vCPUs (AMD EPYC, Intel Xeon).", "r²SCAN+rVV10 elastic constants in VASP, 4 runs (96 to 104 atoms): 930 to 1,489 s each on 16 vCPUs (AMD EPYC, Intel Xeon)."]}